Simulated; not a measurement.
{"material": "amorphous Hf₅₆Si₃₈Al₆ oxynitride with 43% N", "family": "amorphous high-κ oxides", "design": {"base": "Hf", "second": "Si", "second_percent": 38, "third": "Al", "third_percent": 6, "fourth": null, "fourth_percent": 0, "nitrogen": 43}, "nominal_atomic_percent": {"Al": 2.29, "Hf": 21.36, "N": 26.6, "O": 35.26, "Si": 14.5}, "method": "One cell of this glass, which learned potentials quenched from the melt and DFT then relaxed. One cell's values scatter about the glass's. Springs kept the hot anions from pairing. So fast a quench leaves more disorder than a real glass has, and the composition may really crystallise or unmix. VASP then calculated the cells in r²SCAN+rVV10 at one k-point, without spin. A cell counts as relaxed if no force is over 0.15 eV/Å. A learned potential proposes how the ions follow a strain or a field, and directions in which it slides are pinned. That can leave one cell's modulus a fifth too high. The moduli are Voigt's averages, an upper bound. Neighbours are counted within 1.32 times the cation's usual distance to its three nearest anions, and their means are over the cations. The mean bond length averages each kind of bond's median. The formation energy is from the elements' crystals and molecules, whose runs had their own cutoff and k-meshes, with no correction. The electrons' responses are plain r²SCAN's. The spectrum is of independent electrons on a finer mesh, with the empty bands raised by HSE06's shift. Tauc's line is fitted where α is 30,000 to 200,000 per cm, and no gap is given where it ends well below the cells' lowest transitions. The index is at 633 nm, from ε∞ in a finite field, with that spectrum's dispersion.", "check_against_measurements": {"summary": "Against measurements on dense films and bulk glasses of oxides and oxynitrides, this method's mean error, and its root-mean-square error in a change, were: density 1% low and 5% (45 cases); Young's modulus 18% low and 21% (29 cases); index 1% high and 3% (34 cases); dielectric constant κ 3% low and 37% (76 cases); Tauc gap 13% low and 23% (31 cases, and 1 with no value). Over amorphous materials of all sorts, they were 1% high and 2% for 50 bond lengths, and 1% high and 13% for 53 coordination numbers. No formation energy or thermal conductivity was compared.", "properties": {"density": {"bar": "met", "least_change_taken_as_resolved": "12%"}, "Young's modulus": {"bar": "missed, with an error in a change of 21% (23% among films), against a bar of 11% and 64% for predicting no change", "least_change_taken_as_resolved": "26%"}, "refractive index": {"bar": "missed, with an error in a change of 4.1% among films, against a bar of 3.5% and 19% for predicting no change", "least_change_taken_as_resolved": "7%"}, "dielectric constant κ": {"bar": "missed, with an error in a change of 37% (45% among films), against a bar of 15% and 90% for predicting no change", "least_change_taken_as_resolved": "57%"}, "Tauc gap": {"bar": "missed, with an error in a change of 23%, against a bar of 9% and 39% for predicting no change", "least_change_taken_as_resolved": "26%"}, "mean bond length": {"bar": "missed, with an error in a change of 2.7% among films, against a bar of 2% and 22% for predicting no change", "least_change_taken_as_resolved": "4%"}, "mean coordination number": {"bar": "missed, with an error in a change of 13% (15% among films), against a bar of 10% and 69% for predicting no change", "least_change_taken_as_resolved": "17%"}}}, "atoms_in_the_cell": {"Al": 2, "Hf": 21, "N": 26, "O": 34, "Si": 14}, "density_g_per_cm3": 7.052, "youngs_modulus_gpa": 169.548, "mean_coordination": 5.216, "mean_bond_length_angstrom": 1.991, "formation_energy_ev_per_atom": -2.52, "static_dielectric_constant": 13.903, "refractive_index": 2.128, "tauc_gap_ev": 3.811, "bulk_modulus_gpa": 132.661, "shear_modulus_gpa": 65.87, "electronic_dielectric_constant": 4.348, "hse06_gap_between_levels_at_gamma_ev": 3.668, "failures": [], "structure_from_the_learned_potential": {"cubic_cell_side_angstrom": 10.661, "positions_angstrom": {"Al": [[7.346, 0.46, 0.666], [4.92, 3.337, 5.781]], "Hf": [[2.078, 7.977, 5.859], [9.998, 10.269, 6.559], [4.424, 4.906, 2.694], [6.781, 2.491, 2.733], [10.233, 4.123, 3.239], [10.143, 4.359, 10.65], [10.032, 7.539, 0.791], [2.405, 6.674, 10.567], [6.501, 0.998, 8.214], [6.043, 7.849, 3.671], [1.936, 9.752, 0.479], [10.214, 7.049, 7.887], [7.309, 8.267, 7.381], [5.786, 7.966, 0.277], [9.164, 8.052, 4.56], [7.556, 5.68, 1.916], [1.949, 2.253, 5.742], [4.154, 9.466, 8.497], [5.435, 0.493, 5.19], [2.084, 1.984, 1.793], [7.744, 5.431, 5.573]], "N": [[6.086, 2.121, 6.534], [8.219, 1.003, 2.135], [1.723, 6.578, 4.234], [0.859, 3.849, 4.89], [0.14, 8.298, 6.246], [1.276, 5.905, 6.882], [7.426, 1.157, 4.596], [10.552, 9.357, 0.078], [3.491, 5.307, 0.789], [1.696, 7.761, 1.479], [5.601, 4.46, 9.622], [4.771, 0.654, 9.186], [6.058, 9.766, 1.134], [3.683, 0.491, 1.19], [0.203, 6.233, 9.924], [3.648, 8.265, 10.194], [6.135, 7.52, 5.817], [7.742, 6.581, 3.808], [8.618, 1.245, 7.117], [8.266, 0.41, 9.722], [8.472, 6.483, 7.108], [5.683, 6.791, 1.954], [9.18, 8.752, 8.422], [6.2, 2.012, 0.467], [10.492, 0.487, 8.541], [9.886, 10.336, 4.232]], "O": [[9.912, 5.826, 4.784], [1.112, 0.336, 5.698], [3.365, 9.21, 6.698], [3.86, 1.734, 5.361], [3.303, 3.96, 6.461], [4.698, 9.494, 3.581], [10.311, 7.944, 2.883], [1.74, 9.114, 4.052], [6.099, 4.24, 1.808], [5.492, 3.611, 4.11], [3.158, 3.37, 2.663], [7.648, 9.246, 3.514], [5.773, 4.935, 6.272], [5.346, 1.072, 3.111], [10.037, 2.989, 9.249], [5.955, 10.107, 6.976], [2.953, 5.023, 8.956], [7.571, 2.719, 8.902], [8.309, 3.859, 3.117], [1.241, 10.621, 2.2], [8.119, 4.25, 0.224], [7.998, 7.279, 0.604], [3.589, 2.793, 10.544], [1.437, 1.285, 10.542], [1.404, 1.619, 3.749], [8.37, 3.579, 5.764], [0.42, 3.342, 1.533], [8.299, 9.272, 5.96], [2.236, 10.195, 9.043], [3.715, 6.516, 6.857], [4.497, 6.279, 4.308], [1.879, 2.004, 7.781], [6.002, 8.368, 8.926], [9.798, 5.562, 1.798]], "Si": [[7.74, 2.12, 5.969], [0.888, 0.013, 3.895], [4.058, 4.354, 10.154], [5.013, 6.322, 5.865], [1.416, 0.981, 8.929], [1.294, 7.768, 3.108], [4.898, 10.439, 2.208], [0.824, 5.487, 5.251], [9.613, 9.972, 9.495], [2.772, 5.218, 7.346], [8.375, 0.123, 3.545], [9.112, 1.728, 8.729], [4.583, 1.458, 10.659], [6.79, 3.461, 10.179]]}}, "structure_relaxed_by_dft": {"cubic_cell_side_angstrom": 10.632, "positions_angstrom": {"Al": [[7.332, 0.456, 0.681], [4.92, 3.34, 5.791]], "Hf": [[2.081, 7.963, 5.833], [9.979, 10.255, 6.522], [4.396, 4.91, 2.694], [6.75, 2.504, 2.736], [10.177, 4.11, 3.247], [10.131, 4.338, 0.01], [9.985, 7.512, 0.796], [2.387, 6.651, 10.517], [6.486, 1.017, 8.238], [6.02, 7.849, 3.656], [1.934, 9.718, 0.462], [10.164, 7.007, 7.842], [7.278, 8.264, 7.351], [5.742, 7.963, 0.275], [9.141, 7.998, 4.585], [7.503, 5.675, 1.891], [1.967, 2.244, 5.722], [4.148, 9.442, 8.443], [5.425, 0.482, 5.192], [2.072, 1.979, 1.785], [7.697, 5.368, 5.471]], "N": [[6.088, 2.134, 6.542], [8.206, 1.024, 2.142], [1.721, 6.557, 4.21], [0.867, 3.819, 4.87], [0.133, 8.269, 6.239], [1.269, 5.889, 6.851], [7.4, 1.16, 4.598], [10.528, 9.318, 0.08], [3.482, 5.298, 0.781], [1.677, 7.728, 1.456], [5.576, 4.417, 9.567], [4.728, 0.65, 9.152], [6.046, 9.744, 1.163], [3.674, 0.487, 1.194], [0.199, 6.199, 9.896], [3.624, 8.271, 10.183], [6.099, 7.54, 5.785], [7.717, 6.588, 3.768], [8.61, 1.244, 7.109], [8.233, 0.39, 9.699], [8.468, 6.52, 6.917], [5.643, 6.77, 1.947], [9.121, 8.676, 8.429], [6.187, 1.994, 0.448], [10.462, 0.466, 8.526], [9.869, 10.331, 4.236]], "O": [[9.901, 5.787, 4.711], [1.134, 0.317, 5.695], [3.393, 9.208, 6.616], [3.881, 1.73, 5.369], [3.298, 3.962, 6.419], [4.658, 9.48, 3.588], [10.267, 7.929, 2.886], [1.732, 9.081, 4.033], [6.048, 4.216, 1.787], [5.512, 3.637, 4.126], [3.169, 3.353, 2.659], [7.623, 9.229, 3.524], [5.759, 4.943, 6.286], [5.322, 1.089, 3.124], [10.039, 2.967, 9.248], [5.947, 10.098, 7.004], [2.93, 4.984, 8.931], [7.589, 2.719, 8.896], [8.238, 3.899, 3.148], [1.232, 10.591, 2.183], [8.095, 4.239, 0.241], [7.955, 7.259, 0.573], [3.563, 2.78, 10.535], [1.446, 1.254, 10.509], [1.484, 1.584, 3.754], [8.411, 3.553, 5.745], [0.422, 3.321, 1.552], [8.271, 9.282, 5.942], [2.225, 10.137, 8.985], [3.703, 6.519, 6.876], [4.472, 6.266, 4.313], [1.888, 2.003, 7.761], [5.959, 8.317, 8.894], [9.768, 5.546, 1.789]], "Si": [[7.732, 2.116, 5.969], [0.9, 0.005, 3.881], [4.036, 4.334, 10.126], [4.995, 6.33, 5.868], [1.416, 0.963, 8.893], [1.28, 7.735, 3.081], [4.879, 10.429, 2.221], [0.839, 5.456, 5.218], [9.577, 9.92, 9.473], [2.755, 5.202, 7.324], [8.357, 0.127, 3.551], [9.106, 1.713, 8.713], [4.56, 1.444, 10.63], [6.776, 3.453, 10.155]]}}, "run_times": ["melt and quench on the learned potential PET-MAD-S 1.6 (with VASP's single points, to correct its pressure), 6 runs (97 to 102 atoms): 8,174 to 8,925 s each on 4 vCPUs (AMD EPYC).", "r²SCAN+rVV10 relaxation in VASP, 6 runs (97 to 102 atoms): 287 to 894 s each on 16 vCPUs (AMD EPYC).", "r²SCAN response to a field in VASP, 4 runs (97 to 102 atoms): 1,320 to 1,897 s each on 16 vCPUs (AMD EPYC).", "r²SCAN+rVV10 force constants in VASP, 4 runs (97 to 102 atoms): 493 to 638 s each on 16 vCPUs (AMD EPYC, Intel Xeon).", "r²SCAN+rVV10 elastic constants in VASP, 6 runs (97 to 102 atoms): 904 to 1,800 s each on 16 vCPUs (AMD EPYC).", "HSE06 levels in VASP, 4 runs (97 to 102 atoms): 133 to 344 s each on 16 vCPUs (AMD EPYC, Intel Xeon).", "r²SCAN optical spectrum in VASP, 4 runs (97 to 102 atoms): 573 to 689 s each on 16 vCPUs (AMD EPYC)."]}